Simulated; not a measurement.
{"formula": "AgAuSn6", "space_group": "R-3", "property": "electric field gradients and quadrupole couplings", "method": {"name": "r²SCAN", "program": "dft", "known_error": "These runs use's own PAW data, which differ from the ground state's."}, "notes": ["The gradients are for atoms at rest. Vzz is the tensor's principal value of largest size. A coupling is the size of eQVzz/h, for the isotope's tabulated quadrupole moment Q (Stone, IAEA, INDC(NDS)-0833, 2021).", "Spin–orbit coupling is left out, which can move the gradients at and beside Au and Sn. In our tests it moved some heavy elements' by next to nothing, and Bi's in Bi₂Se₃ by over half.", "The remaining notes are on the crystal's structure and ground state.", "r²SCAN puts grey tin, the reference for Sn, about 0.1 eV per atom too far below white tin, the metal (against the real difference in Mehl et al., arXiv:2010.07168). So a metal's formation energy can be about 0.1 eV too high for each Sn atom, as our fit to measured intermetallics also finds, with a wide scatter. That changes its energy above the hull only where elemental Sn is a competing phase."], "caution": "Some of these results are doubtful; see the notes after them.", "structure": {"cell": {"a": 6.838, "c": 15.097}, "sites": [["Ag", "3a", 0, 0, 0], ["Au", "3b", 0, 0, 0.5], ["Sn", "18f", 0.0037, 0.2721, 0.2499]], "relaxed_in": "r²SCAN", "starting_structure": "a calculated one from the Alexandria database"}, "values": {"sites": {"Ag": {"Vzz_1e21_V_per_m2": 5.88, "asymmetry": 0.01}, "Au": {"Vzz_1e21_V_per_m2": 14.3, "asymmetry": 0.01, "Vzz_axis": "along c", "isotope": "197Au", "quadrupole_coupling_size_MHz": 190, "highest_NQR_line_MHz": 94.8}, "Sn": {"Vzz_1e21_V_per_m2": -6.37, "asymmetry": 0.12}}}, "ground_state": {"method": "r²SCAN", "program": "dft", "energy_above_hull_meV_per_atom": 133, "magnetic_order": "none"}, "notes_on_the_results": {"notes": ["By Löwdin's projections in the DFT code, Au's d orbitals hold 9.60 electrons, and dxy + dx²−y² − (dxz + dyz)/2 − dz² is −0.07, with z along the axis of Vzz. These counts move charge from anions to cations, so they compare only between sites with like neighbours, and to about 0.03 electron. A positive imbalance makes Vzz more positive, but uneven p orbitals, which aren't counted, often outweigh it.", "The gradient at Au is less sure than the known error says. Those of linear gold(I) were 11 to 38% too small, and those of square-planar gold(III) up to 1.9 mm/s off, most of all where the measured one is near zero.", "At Ag and Sn, a coarser mesh of k-points may change the gradient by up to a quarter, or by 0.04 × 10²¹ V/m² where it is small.", "The remaining notes are on the crystal's structure and ground state.", "The crystal's relaxation began in space group P-1 with 8 atoms in the primitive cell, and ended within 0.03 Å of the higher symmetry of space group R-3."]}, "run_times": {"this_property": ["r²SCAN single point with electric field gradients (8 atoms, 2,016 k-points): 2.5 min on 16 vCPUs (Intel Xeon).", "r²SCAN single point with electric field gradients on a coarser k-mesh as a check (8 atoms, 10×10×10 k-mesh): 74 s on 16 vCPUs (Intel Xeon).", "r²SCAN single point (8 atoms, 8×8×8 k-mesh): 29 s on 16 vCPUs (AMD EPYC).", "Together these used 67 vCPU-minutes."]}}